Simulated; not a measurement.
{"formula": "SrSbF5", "space_group": "Pbcm", "property": "band gap", "method": {"name": "HSE06, without phonons or spin–orbit coupling, but for the values that name the coupling", "program": "dft"}, "notes": ["The change that spin–orbit coupling makes to the gap is from HSE06 made self-consistent with it.", "Coordinates of k are in the reciprocal axes of the conventional cell."], "caution": "The crystal's structure or ground state is in some doubt; see the notes after the results.", "structure": {"cell": {"a": 4.403, "b": 8.801, "c": 11.179}, "sites": [["Sr", "4c", 0.013, 0.25, 0], ["Sb", "4d", 0.3922, 0.0541, 0.25], ["F", "4d", 0.0764, 0.2146, 0.25], ["F", "8e", 0.0897, 0.5117, 0.6129], ["F", "8e", 0.4743, 0.703, 0.1119]], "relaxed_in": "r²SCAN", "starting_structure": "a measured one from the Crystallography Open Database"}, "values": {"band_gap_eV": 6.19, "gap_type": "indirect", "valence_top_at": "zone-boundary point k = (0.5, 0, 0)", "conduction_bottom_at": "Γ", "least_direct_gap_eV": 6.31, "least_direct_gap_at": "zone-boundary point k = (0.5, 0, 0)", "band_gap_with_spin_orbit_eV": 6.15, "least_direct_gap_with_spin_orbit_eV": 6.26}, "ground_state": {"method": "r²SCAN", "program": "dft", "energy_above_hull_meV_per_atom": 0, "band_gap_eV": 5.32, "band_gap_with_spin_orbit_eV": 5.28, "magnetic_order": "none"}, "notes_on_the_results": {"notes": ["The remaining notes are on the crystal's structure and ground state.", "Learned potentials relaxed some other structures of this formula and put them higher, and DFT didn't calculate them, so one may still be lower."], "on_the_method": {"known_error": "In our tests on 19 halides to which it gave over 6 eV, HSE06 was 2 eV narrower than the measured gap on average."}}, "run_times": {"this_property": ["HSE06 single point with band energies (28 atoms, 20 k-points, bands at 1 k-point): 30 s on 16 vCPUs (AMD EPYC).", "HSE06 single point (28 atoms, 8 k-points): 9 s on 16 vCPUs (AMD EPYC).", "HSE06+SOC single point (28 atoms, 8 k-points): 83 s on 16 vCPUs (AMD EPYC).", "Together these used 33 vCPU-minutes."]}}